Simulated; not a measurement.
{"formula": "Cs3RbCa2F9", "space_group": "P-3m1", "property": "band gap", "method": {"name": "HSE06, without phonons or spin–orbit coupling", "program": "dft", "known_error": "In our tests HSE06 and r²SCAN disagreed on which magnets are half-metals, as on Co₂MnSi and Co₂FeSi, and we have no test of one spin's gap against measurement."}, "notes": ["HSE06 exaggerates a metal's splitting of the spins, and can make a half-metal of one that really has no such gap, or no moments.", "The calculation keeps the crystal's symmetry, so it could miss a gap that needs orbitals or charges to order, or atoms to pair.", "The remaining notes are on the crystal's structure and ground state.", "r²SCAN can give a metal moments that are too large, or that the real one lacks, and can choose the wrong order."], "caution": "The crystal's structure or ground state is in some doubt; see the notes after the results.", "values": {"band_gap_eV": 0.0, "gap_of_one_spin_eV": 8.83, "sizes_of_the_largest_moments_within_atomic_spheres_μB": {"F": 0.16}}, "structure": {"cell": {"a": 6.618, "c": 8.286}, "sites": [["Cs", "1a", 0, 0, 0], ["Cs", "2d", "1/3", "2/3", 0.349], ["Rb", "1b", 0, 0, 0.5], ["Ca", "2d", "1/3", "2/3", 0.8591], ["F", "3e", 0.5, 0, 0], ["F", "6i", 0.1837, 0.8163, 0.6887]], "relaxed_in": "r²SCAN", "starting_structure": "a calculated one from the Alexandria database"}, "ground_state": {"method": "r²SCAN", "program": "dft", "energy_above_hull_meV_per_atom": 75, "band_gap_eV": 0.0, "magnetic_order": "ferromagnetic", "kind_of_order_is_decided_in_this_method": false}, "notes_on_the_results": {"notes": ["The bands touch, cross or nearly do, so any gap is under 0.05 eV.", "The band edges aren't followed once the gap has closed, so how far the bands overlap or have crossed is unknown.", "It is a half-metal in HSE06: the majority spin has a gap of 8.83 eV, with the Fermi level about 0.7 eV above the gap's lower edge.", "In r²SCAN it is a half-metal too.", "The remaining notes are on the crystal's structure and ground state.", "The magnetic order is undecided, since the lowest states are too close to rank with confidence.", "The ground state's Fermi level lies less than 0.1 eV below a gap of about 7.3 eV, with 1 hole between them for every 15 atoms. The crystal's carriers and moments are those of holes in its anions' p bands. A functional without exact exchange spreads such holes too far, and so can a hybrid on the same symmetric structure. A real crystal would probably trap them, on single anions or in bonds between two, and not be a magnetic metal."]}, "run_times": {"this_property": ["HSE06 single point with band energies (15 atoms, 4×4×4 k-mesh, bands at 5 k-points, spin-polarised): 2.8 min on 16 vCPUs (Intel Xeon)."]}}